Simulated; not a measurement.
{"formula": "Sc2RuGe2", "space_group": "C2/m", "property": "optical response and colour of a metal", "method": {"name": "r²SCAN", "program": "dft", "known_error": "In our tests on 21 metals, its reflectance near 633 nm missed the measured one by 4 percentage points in the median, but by 19 to 28 in copper, TiN and AuAl₂, and in an earlier test by 38 in VN."}, "notes": ["The spectrum is that of independent particles, without local fields or spin–orbit coupling. The free electrons' damping isn't calculated, but taken as 0.1 eV. The transitions between bands are smeared by 0.1 eV, and their lifetimes, which would smooth peaks and dips, are left out.", "A reflectance is a flat surface's at normal incidence, and the colour is that of its mirror reflection in daylight. They and ε are means over polarisations. The film is free-standing and has that mean ε, and the sunlight is AM1.5G. The sphere is far smaller than the wavelength, and a value for a range is a mean over photon energy.", "The lowest plasmon is taken as the first energy at which ε₁ rises through zero with an ε₂ under 2, or under 5 if that zero is sharp. The strongest peak of energy loss can lie far higher. Over 8 eV ε₁ often grazes zero, so the plasmon can be many eV wide, and another zero could have counted. Its energy hasn't been tested against measurement."], "values": {"unscreened_plasma_energy_of_free_electrons_eV": 1.98, "least_unscreened_plasma_energy_over_polarisations_eV": 1.6, "polarisation_of_plasmon_and_onset": "in the direction in which the crystal conducts best", "lowest_plasmon_eV": 17.35, "interband_onset_eV": null, "reflectance_percent": {"450 nm": 47, "550 nm": 46, "633 nm": 47, "650 nm": 47}, "permittivity_at_633_nm": {"ε1": 5.8, "ε2": 17}, "interband_ε2": {"0.5 eV": 30, "0.75 eV": 35, "1 eV": 30, "1.25 eV": 25, "1.5 eV": 21, "2 eV": 16, "3 eV": 15, "5 eV": 9.5}, "colour_CIELAB": {"L*": 73, "a*": 1, "b*": -1, "C*": 1}, "sunlight_absorbed_by_an_opaque_piece_percent": 50, "daylight_through_a_10_nm_film_percent": 27, "width_of_hyperbolic_range_eV": 0.0, "absorption_of_a_small_sphere_in_water_um2_per_um3": {"400 to 700 nm": 13, "700 to 1350 nm": 5.2}, "mean_interband_ε2_from_800_to_2500_nm": 29}, "structure": {"cell": {"a": 10.231, "b": 4.137, "c": 9.623, "beta": 117.69}, "sites": [["Sc", "4i", 0.0002, 0, 0.3277], ["Sc", "4i", 0.18, 0, 0.1109], ["Ru", "4i", 0.2719, 0, 0.6321], ["Ge", "4i", 0.3595, 0, 0.4317], ["Ge", "4i", 0.4792, 0, 0.122]], "relaxed_in": "r²SCAN", "starting_structure": "a calculated one, made by putting other elements into a structure from the Materials Project or the Crystallography Open Database and relaxing it with the learned potential PET-OMat"}, "ground_state": {"method": "r²SCAN", "program": "dft", "energy_above_hull_meV_per_atom": 40, "magnetic_order": "none"}, "notes_on_the_results": {"notes": ["The free electrons' plasma energy is 1.98 eV (2.4 along b, 1.8 at 16° from a and 1.6 at 11° from c). The plasmon is given for light polarised in the direction in which the crystal conducts best. That polarisation's ε₁ first rises through zero at 0.39 eV, but with an ε₂ of 40 that is too damped to count as a plasmon. The lowest zero that is sharp, or has little loss, is the plasmon at 17.35 eV.", "Up to 8 eV, the mean ε₂ of the transitions between bands has a local peak of 38 at 0.7 eV. For light polarised in the direction in which the crystal conducts best, the ε₂ of the transitions between bands is already over 1 at 0.3 eV, the lowest energy that is looked at, so no onset is given. A clear window, in which it stays under 1 just above the plasmon, is looked for only where the plasmon lies under 5 eV.", "At 633 nm, depending on the polarisation, the reflectance runs from 44 to 50%, a contrast of 6 points.", "The absorption of a small sphere of it in water has no strong, clear peak between 0.5 and 5 eV, but rises to 50 μm² per μm³ by 5 eV. The sphere's plasmon needs ε₁ near −3.5 and a small ε₂.", "From 4.20 eV to 5.19 eV, ε₁ is negative for one polarisation and positive for another, and that is the widest of several such stretches. But to count as hyperbolic it has to be larger in size than ε₂ in both, and no such range is 0.05 eV wide. Within that stretch it comes nearest at 4.56 eV, where ε is −1.8 + 11i at 45° from a and 1.8 + 11i along b.", "The remaining notes are on the crystal's structure and ground state.", "Another structure of this formula, one from Alexandria in space group P4/mbm, lies 20 meV per atom below the crystal."]}, "run_times": {"this_property": ["r²SCAN single point with independent-particle optics (10 atoms, 450 k-points, 151 bands, k·p interpolation between the k-points): 3.8 min on 4 vCPUs (Intel Xeon 6975P-C)."]}}